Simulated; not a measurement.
{"formula": "MgZnTe2", "space_group": "Pmn2_1", "property": "dielectric response", "method": {"name": "r²SCAN perturbation theory for the field, and r²SCAN+rVV10 finite displacements for the vibrations, at 0 K", "program": "dft", "known_error": "In our tests against measurements, in r²SCAN, electronic permittivities of main-group and closed-shell compounds were typically 4% too high (65 crystals), and static ones under 20 were 4% off (85, mostly measured at room temperature)."}, "notes": ["The indices and the reflectance, at normal incidence, hold well below the gap and above the vibrations, and the polarisability is by Clausius and Mossotti's relation. A single permittivity is a mean over directions, and the single index and the reflectance follow from the mean electronic permittivity. The principal indices are listed lowest first, and the birefringence is their spread.", "Tensors have x along a and y in the plane of a and b, and a Born tensor is that of the atom at its site's listed position, with a row for each direction of the field. An element's sites are numbered in the structure's order.", "The listed frequencies are harmonic, at Γ and transverse, with each degenerate set given once. Stability away from Γ wasn't calculated.", "The static permittivity is for a cell that keeps its shape, so it leaves out any part from a piezoelectric strain.", "The values leave out spin–orbit coupling.", "The remaining notes are on the crystal's structure and ground state.", "The gap in r²SCAN+rVV10 is typically 20 to 30% too narrow, by our tests.", "With spin–orbit coupling a gap in r²SCAN+rVV10 is usually too narrow, so it needn't be nearer the real one than the gap without."], "caution": "The crystal's structure or ground state is in some doubt; see the notes after the results.", "structure": {"cell": {"a": 4.396, "b": 7.728, "c": 7.226}, "sites": [["Mg", "2a", 0, 0.086, 0], ["Zn", "2a", 0, 0.4233, 0.4981], ["Te", "2a", 0, 0.0997, 0.617], ["Te", "2a", 0, 0.4262, 0.1305]], "relaxed_in": "r²SCAN+rVV10", "starting_structure": "a calculated one from the Alexandria database"}, "values": {"static_permittivity": 8.66, "electronic_permittivity": 6.21, "ionic_permittivity": 2.45, "refractive_index": 2.49, "principal_refractive_indices": [2.466, 2.495, 2.516], "birefringence": 0.05, "reflectance_below_the_gap": 0.183, "electronic_polarisability_Å3_per_formula_unit": 18.6, "static_permittivity_tensor": [[8.59, 0, 0], [0, 8.44, 0], [0, 0, 8.96]], "electronic_permittivity_tensor": [[6.22, 0, 0], [0, 6.08, 0], [0, 0, 6.33]], "born_charges_e": [{"site": "Mg", "mean": 1.9, "tensor": [[1.77, 0, 0], [0, 2.01, -0.19], [0, 0.06, 1.94]]}, {"site": "Zn", "mean": 2.03, "tensor": [[2.07, 0, 0], [0, 1.89, -0.15], [0, 0.09, 2.12]]}, {"site": "Te1", "mean": -1.96, "tensor": [[-1.75, 0, 0], [0, -2.16, 0.08], [0, 0.03, -1.98]]}, {"site": "Te2", "mean": -1.97, "tensor": [[-2.09, 0, 0], [0, -1.74, 0.07], [0, -0.01, -2.08]]}], "infrared_active_frequencies_cm-1": [39, 40, 62, 74, 114, 124, 133, 166, 167, 170, 173, 174, 246, 252, 253, 266, 274], "permittivity_that_each_adds": [0.0, 0.0, 0.02, 0.01, 0.0, 0.0, 0.0, 0.38, 0.45, 0.13, 0.01, 0.31, 0.41, 0.33, 0.18, 0.01, 0.2], "other_optical_frequencies_cm-1": [39, 53, 160, 249], "highest_polar_longitudinal_frequency_cm-1": 294}, "ground_state": {"method": "r²SCAN+rVV10", "program": "dft", "energy_above_hull_meV_per_atom": 21, "magnetic_order": "none"}, "notes_on_the_results": {"notes": ["Of the 2.45 that the ions add to the mean permittivity, 0.45 comes from the vibration at 167 cm⁻¹ (kinetic energy 64% Zn and 36% Te), 0.41 from that at 246 cm⁻¹ (84% Mg and 16% Te) and 0.38 from that at 166 cm⁻¹ (77% Zn and 23% Te). The polar vibrations' mean frequency, weighted by what each adds and taken over inverse squares, is 196 cm⁻¹. That leaves out those under 166 cm⁻¹, which together add only 0.03.", "The lowest optical vibration's kinetic energy is 77% Te, 12% Zn and 11% Mg, and the highest one's 95% Mg.", "The remaining notes are on the crystal's structure and ground state.", "Another structure of this formula, one from Alexandria in space group I-42d, lies 5 meV per atom below the crystal."]}, "run_times": {"this_property": ["r²SCAN+rVV10 finite-difference Γ-point phonons with their ground state (8 atoms, 60 k-points): 44 s on 16 vCPUs (AMD EPYC).", "r²SCAN DFPT permittivity and Born charges with their ground state (8 atoms, 60 k-points, 200-point k-mesh for the density and further k-points of its own for the field's response): 43 s on 16 vCPUs (AMD EPYC).", "Together these used 23 vCPU-minutes."]}}